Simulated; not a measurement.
{"formula": "Pd4Cu4Zn", "space_group": "I4/mmm", "property": "plasma frequency and Fermi velocity", "method": {"name": "r²SCAN", "program": "The DFT code and BoltzTraP2 26.3.1", "known_error": "In our tests on 28 metals, its plasma frequencies missed the measured ones by 13% in the median and were mostly too high, most of all in the magnets Fe and FeSn, at 1.7 and 2.6 times the measured."}, "notes": ["BoltzTraP2 interpolated the bands from 210 irreducible k-points. The sums over the Fermi surface are at 300 K, without spin–orbit coupling. The plasma frequency is Drude's, unscreened. All electrons are taken to have one mean free path λ, which isn't calculated. Correlations that make electrons heavier are left out."], "values": {"plasma_frequency_eV": 6.39, "rms_fermi_velocity_1e5_m_per_s": 8.18, "resistivity_times_mean_free_path_1e-16_ohm_m2": 10.3, "lowest_plasma_frequency_eV": 6.12, "highest_plasma_frequency_eV": 6.53, "resistivity_times_mean_free_path_along_best_axis_1e-16_ohm_m2": 10.1, "resistivity_times_mean_free_path_along_worst_axis_1e-16_ohm_m2": 10.7}, "structure": {"cell": {"a": 7.838, "c": 3.875}, "sites": [["Pd", "8i", 0.3206, 0, 0], ["Cu", "8h", 0.3353, 0.3353, 0], ["Zn", "2a", 0, 0, 0]], "relaxed_in": "r²SCAN", "starting_structure": "a calculated one from the Alexandria database"}, "ground_state": {"method": "r²SCAN", "program": "dft", "energy_above_hull_meV_per_atom": 56, "magnetic_order": "none"}, "notes_on_the_results": {"notes": ["The plasma frequency is 6.53 eV in the ab plane and 6.12 along c, with a root mean square of 6.39. On their own k-mesh, these sums have 0.31 states per eV and atom at the Fermi level.", "The resistivity times λ is 10.1 × 10⁻¹⁶ Ω m² in the ab plane and 10.7 along c, with a harmonic mean of 10.3."]}, "run_times": {"this_property": ["r²SCAN single point with band energies (9 atoms, 360 k-points, bands at 78 k-points): 17 s on 4 vCPUs (Intel Xeon).", "r²SCAN single point with band energies, 2 runs (9 atoms, 360 k-points): 8 s (bands at 210 k-points) and 16 s (bands at 320 k-points) on 16 vCPUs (AMD EPYC).", "BoltzTraP2, band interpolation and Boltzmann transport, 2 runs (9 atoms, 5 bands): 11 s (210 irreducible k-points) and 13 s (78 irreducible k-points) on 4 vCPUs (AMD EPYC).", "Together these used 9.1 vCPU-minutes."]}}